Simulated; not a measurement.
{"formula": "SrFe3(P2O7)2", "space_group": "P2_1/c", "property": "electronic permittivity and Born charges", "method": {"name": "HSE06 perturbation theory, with the ions held, on the structure from r²SCAN+U (U = 2.5 eV on Fe), in its magnetic order", "program": "dft", "known_error": "In our tests of HSE06 on 15 magnetic insulators, beside four in which it gave no value or didn't finish, the electronic permittivity was typically 6% from the measured one, and no crystal's mean error was much over 10%, except in two compounds of Eu, whose values were 20 and 51% too high."}, "notes": ["The indices and the reflectance, at normal incidence, hold well below the gap and above the vibrations, and the polarisability is by Clausius and Mossotti's relation. A single permittivity is a mean over directions, and the single index and the reflectance follow from the mean electronic permittivity. The principal indices are listed lowest first, and the birefringence is their spread.", "Tensors have x along a and y in the plane of a and b, and a Born tensor is that of the atom at its site's listed position, with a row for each direction of the field. An element's sites are numbered in the structure's order.", "The structure's stability wasn't tested in HSE06.", "The remaining notes are on the crystal's structure and ground state.", "In our tests on oxides, the gap in r²SCAN with a U missed measured ones by 0.5 eV on average, and was about as often too wide as too narrow.", "r²SCAN+U can choose the wrong magnetic order, or give one to a crystal that really has none."], "values": {"electronic_permittivity": 2.86, "refractive_index": 1.69, "principal_refractive_indices": [1.679, 1.687, 1.704], "birefringence": 0.024, "reflectance_below_the_gap": 0.066, "electronic_polarisability_Å3_per_formula_unit": 23.8, "electronic_permittivity_tensor": [[2.85, 0, -0.02], [0, 2.82, 0], [-0.02, 0, 2.9]], "born_charges_e": [{"site": "Sr", "mean": 2.61, "tensor": [[2.67, 0.04, -0.16], [-0.12, 2.59, -0.09], [-0.01, -0.02, 2.57]]}, {"site": "Fe1", "mean": 2.33, "tensor": [[2.33, 0.03, -0.18], [0.38, 2.29, -0.23], [-0.22, 0.03, 2.37]]}, {"site": "Fe2", "mean": 2.43, "tensor": [[2.5, 0.21, 0.27], [0.15, 2.33, 0.09], [0.11, 0.18, 2.46]]}, {"site": "P1", "mean": 3.57, "tensor": [[3.67, -0.26, -0.09], [0.25, 3.29, 0.09], [0.19, 0.06, 3.75]]}, {"site": "P2", "mean": 3.69, "tensor": [[3.41, 0.02, -0.12], [0.29, 3.72, -0.01], [-0.23, -0.04, 3.93]]}, {"site": "O1", "mean": -1.71, "tensor": [[-2.3, 0.49, -0.27], [0.4, -1.2, 0.21], [-0.35, 0.27, -1.63]]}, {"site": "O2", "mean": -1.62, "tensor": [[-1.5, -0.05, 0.33], [-0.27, -1.62, 0.46], [0.4, 0.42, -1.74]]}, {"site": "O3", "mean": -1.83, "tensor": [[-2.33, -1.06, 0.04], [-1.02, -2.07, 0.07], [0.01, 0.12, -1.09]]}, {"site": "O4", "mean": -1.79, "tensor": [[-1.51, 0.02, -0.25], [-0.14, -1.47, -0.36], [-0.43, -0.31, -2.4]]}, {"site": "O5", "mean": -1.74, "tensor": [[-1.51, 0.11, 0.12], [0.11, -2.15, -0.75], [0.11, -0.63, -1.56]]}, {"site": "O6", "mean": -1.69, "tensor": [[-1.81, 0.26, 0.41], [0.13, -1.73, -0.45], [0.46, -0.45, -1.54]]}, {"site": "O7", "mean": -1.77, "tensor": [[-1.12, -0.2, -0.26], [-0.25, -1.54, -0.18], [-0.15, 0.03, -2.64]]}]}, "structure": {"cell": {"a": 7.569, "b": 7.756, "c": 9.605, "beta": 112.14}, "sites": [["Sr", "2a", 0, 0, 0], ["Fe", "2b", 0.5, 0, 0], ["Fe", "4e", 0.3104, 0.1236, 0.4715], ["P", "4e", 0.1026, 0.0544, 0.7033], ["P", "4e", 0.3875, 0.7048, 0.1932], ["O", "4e", 0.0971, 0.5108, 0.8049], ["O", "4e", 0.1171, 0.1789, 0.5876], ["O", "4e", 0.184, 0.6302, 0.1794], ["O", "4e", 0.2245, 0.1116, 0.865], ["O", "4e", 0.3416, 0.6246, 0.6099], ["O", "4e", 0.4713, 0.578, 0.1141], ["O", "4e", 0.5002, 0.7163, 0.3618]], "relaxed_in": "r²SCAN+U (U = 2.5 eV on Fe)", "starting_structure": "a calculated one from the Materials Project"}, "ground_state": {"method": "r²SCAN+U", "program": "dft", "energy_above_hull_meV_per_atom": 0, "magnetic_order": "antiferromagnetic"}, "run_times": {"this_property": ["HSE06 single point (44 atoms, 6 k-points, spin-polarised): 11 min on 16 vCPUs (AMD EPYC).", "HSE06 DFPT permittivity and Born charges with their ground state (44 atoms, 6 k-points, spin-polarised): 36 min on 32 vCPUs (AMD EPYC).", "Together these used 22 vCPU-hours."]}}